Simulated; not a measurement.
{"formula": "Y2NiP", "space_group": "Amm2", "property": "magnetic moments under pressure", "method": {"name": "r²SCAN, from cells of slightly less and more volume with the shape and atoms relaxed, at 0 K", "program": "dft", "known_error": "In our tests of r²SCAN on three strongly magnetic metals, the net moment's fall with pressure was within 12% of the measured one in two of them, but three times too small in YFe₂, and in 29 crystals whose d ln m/d ln V was 1 or more, another meta-GGA found no magnetic order in half, and typically differed by a factor of two in the rest."}, "caution": "The crystal's structure or ground state is in some doubt; see the notes after the results.", "structure": {"cell": {"a": 3.977, "b": 3.908, "c": 10.457}, "sites": [["Y", "2a", 0, 0, 0], ["Y", "2b", 0.5, 0, 0.2785], ["Ni", "2a", 0, 0, 0.7095], ["P", "2b", 0.5, 0, 0.5694]], "relaxed_in": "r²SCAN", "starting_structure": "a calculated one from the Alexandria database"}, "values": {"log_moment_slope_with_log_volume": -3.24, "hydrostatic_bulk_modulus_GPa": 93.6}, "ground_state": {"method": "r²SCAN", "program": "dft", "energy_above_hull_meV_per_atom": 67, "magnetic_order": "ferromagnetic", "kind_of_order_is_decided_in_this_method": false}, "notes_on_the_results": {"notes": ["With 2% less and more volume (steps of 0.02 in ln V), and the shape and atoms relaxed, in the same magnetic order, the pressure changes by +1.95 and −1.79 GPa, which is a bulk modulus of 93.6 GPa. Each 1% of volume changes a by 0.29%, b by 0.31% and c by 0.40%.", "The integral of the spin density's size, which is 0.07 μB per atom, changes by +6.99% when squeezed and by −5.97% when stretched, so d ln m/d ln V is −3.24. The net moment changes by +0.019 and −0.015 μB per formula unit.", "The remaining notes are on the crystal's structure and ground state.", "DFT often gives a metal weak moments that the real one lacks, so this one's may not be real."]}, "run_times": {"this_property": ["r²SCAN relaxation in a fixed cell, 6 runs (4 atoms, 2,646 k-points, spin-polarised): from 39 s to 2.1 min (both of those: 3 steps) on 16 vCPUs, summing to 8.3 min."]}}